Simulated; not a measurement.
{"formula": "C7H6O3S", "space_group": "P2_1/c", "property": "refractive index and optical absorption", "method": {"name": "r²SCAN+rVV10 by independent particles, moved to HSE06's gap, without excitons, local fields, phonons or spin–orbit coupling", "program": "dft", "known_error": "In our tests on three crystals of molecules or rare-gas atoms the refractive index was 6 to 9% too high, partly because their relaxed cells are denser than the measured ones."}, "notes": ["Local fields, which are strong in a molecule or a molecular ion, would lower the index most along its bonds, and can halve the birefringence, though they hardly changed a carbonate's.", "The onsets rest on HSE06's gap, which is too narrow in such crystals, and leave out excitons, which lower a real edge and so take back much of that error, or reverse it. In our two tests, that gap lay 0.3 and 0.4 eV above the measured edge of absorption.", "The remaining notes are on the crystal's structure and ground state.", "In a crystal of molecules, the gap in r²SCAN+rVV10 was typically 35 to 45% narrower than by G₀W₀ in our tests."], "caution": "The crystal's structure or ground state is in some doubt; see the notes after the results.", "values": {"refractive_index_at_long_wavelengths": 1.86, "electronic_permittivity": 3.48, "refractive_index_at_589_nm": 1.95, "refractive_index_at_589_nm_by_polarisation": {"along b": 1.71, "nearly perpendicular to the bc plane": 1.93, "at 8° from c": 2.19}, "birefringence_at_long_wavelengths": 0.408, "birefringence_at_589_nm": 0.482, "abbe_number": 11, "onset_of_direct_absorption_at_1_per_μm_eV": 3.41, "onset_above_band_gap_eV": 0.01, "onset_of_direct_absorption_at_10_per_μm_eV": 3.46, "direct_absorption_at_589_nm_per_μm": 0, "efficiency_of_an_ideal_solar_cell_0.5_μm_thick_by_direct_absorption_percent": 1.6}, "structure": {"cell": {"a": 10.769, "b": 3.922, "c": 16.393, "beta": 106.84}, "sites": [["C", "4e", 0.0793, 0.1844, 0.1419], ["C", "4e", 0.1618, 0.1805, 0.6004], ["C", "4e", 0.2295, 0.5334, 0.9879], ["C", "4e", 0.2754, 0.0391, 0.6577], ["C", "4e", 0.2764, 0.0675, 0.7424], ["C", "4e", 0.3653, 0.4994, 0.0459], ["C", "4e", 0.3751, 0.5428, 0.3161], ["H", "4e", -0.0117, 0.4429, 0.6133], ["H", "4e", 0.196, 0.7963, 0.9867], ["H", "4e", 0.2266, 0.0494, 0.4241], ["H", "4e", 0.401, 0.2621, 0.5482], ["H", "4e", 0.4303, 0.6702, 0.0258], ["H", "4e", 0.4593, 0.6673, 0.3028], ["O", "4e", 0.1401, 0.1843, 0.5149], ["O", "4e", 0.3707, -0.0065, 0.8898], ["O", "4e", 0.3711, 0.6029, 0.1322], ["S", "4e", 0.1367, 0.2332, 0.25]], "relaxed_in": "r²SCAN+rVV10", "starting_structure": "a measured one from the Crystallography Open Database"}, "ground_state": {"method": "r²SCAN+rVV10", "program": "dft", "energy_above_hull_meV_per_atom": 315, "magnetic_order": "none"}, "notes_on_the_results": {"notes": ["Every transition is moved up by 0.79 eV, which makes the least direct gap 3.41 eV, as in HSE06. That is also its band gap, to within 0.02 eV.", "The transition across r²SCAN+rVV10's least direct gap, at Γ, is forbidden or nearly so: its Kane energy 2|p|²/m is under 0.01 eV. The first transition at that point whose mean Kane energy is 1 eV or more lies 0.08 eV higher. But absorption is strong just above that gap, so the transition across the least direct gap doesn't describe the edge.", "Some polarisation reaches 1 per μm at 3.41 eV, and at 3.71 eV all of them do, a spread of 0.31 eV. The first polarisation lies along b and the last at 38° from c, 90° apart.", "Up to 10 eV, the mean ε₂, smoothed by 0.1 eV, has peaks of 8.0 at 4.1 eV, 3.1 at 6.4 eV and 1.8 at 7.8 eV.", "The remaining notes are on the crystal's structure and ground state.", "Its cell's b ends 10% shorter than in the measured structure from which it began. The calculation leaves out thermal and zero-point expansion."]}, "run_times": {"this_property": ["HSE06 single point with band energies (68 atoms, 18 k-points, bands at 7 k-points): 42 s on 32 vCPUs (Intel Xeon).", "r²SCAN+rVV10 single point with independent-particle optics (68 atoms, 24 k-points, 12-point k-mesh for the optics, 278 bands, k·p interpolation between the k-points): 44 s on 16 vCPUs (Intel Xeon).", "r²SCAN+rVV10 single point with independent-particle optics (68 atoms, 24 k-points, 1 k-point for the optics, 95 empty bands): 48 s on 16 vCPUs (Intel Xeon).", "Together these used 47 vCPU-minutes."]}}